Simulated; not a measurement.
{"formula": "Co4PdGa5", "space_group": "P4/mmm", "property": "magnetic moments under pressure", "method": {"name": "r²SCAN, from cells of slightly less and more volume with the shape and atoms relaxed, at 0 K", "program": "dft", "known_error": "In our tests of r²SCAN on three strongly magnetic metals, the net moment's fall with pressure was within 12% of the measured one in two of them, but three times too small in YFe₂, and in 29 crystals whose d ln m/d ln V was 1 or more, another meta-GGA found no magnetic order in half, and typically differed by a factor of two in the rest."}, "notes": ["The remaining notes are on the crystal's structure and ground state.", "r²SCAN puts the magnetic metals Cr, Fe and Co too low in energy beside many of their compounds, so one that has been made can seem unstable, most of all where that element is among its competing phases.", "r²SCAN can give a metal moments that are too large, or that the real one lacks, and can choose the wrong order."], "values": {"log_moment_slope_with_log_volume": 2.13, "hydrostatic_bulk_modulus_GPa": 177}, "structure": {"cell": {"a": 2.907, "c": 14.487}, "sites": [["Co", "2g", 0, 0, 0.2102], ["Co", "2g", 0, 0, 0.4041], ["Pd", "1a", 0, 0, 0], ["Ga", "1d", 0.5, 0.5, 0.5], ["Ga", "2h", 0.5, 0.5, 0.1162], ["Ga", "2h", 0.5, 0.5, 0.3074]], "relaxed_in": "r²SCAN", "starting_structure": "a calculated one from the Alexandria database"}, "ground_state": {"method": "r²SCAN", "program": "dft", "energy_above_hull_meV_per_atom": 28, "magnetic_order": "antiferromagnetic"}, "notes_on_the_results": {"notes": ["With 2% less and more volume (steps of 0.02 in ln V), and the shape and atoms relaxed, in the same magnetic order, the pressure changes by +3.71 and −3.35 GPa, which is a bulk modulus of 177 GPa. Each 1% of volume changes a by 0.36% and c by 0.28%.", "The integral of the spin density's size, which is 0.39 μB per atom, changes by −4.17% when squeezed and by +4.37% when stretched, so d ln m/d ln V is 2.13."]}, "run_times": {"this_property": ["r²SCAN relaxation in a fixed cell, 5 runs (20 atoms, 392 k-points, spin-polarised): from 32 s to 83 s (both of those: 3 steps) on 16 vCPUs, summing to 4.6 min."]}}